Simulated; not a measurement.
{"formula": "CsLiOs2O8", "space_group": "C2/m", "property": "refractive index and optical absorption", "method": {"name": "r²SCAN by independent particles, moved to HSE06's gap, without excitons, local fields, phonons or spin–orbit coupling", "program": "dft", "known_error": "We have no test on magnets, and in our tests on 54 other crystals with direct gaps over 1.2 eV, it missed the refractive index measured below the gap by 3% on average."}, "notes": ["Spin–orbit coupling, which is left out, may change the gap and this spectrum.", "The onsets share the error of HSE06's gap. We have no test on such magnets, and in our tests on 44 magnetic insulators of 3d metals HSE06 missed the measured gap by 0.7 eV on average.", "The remaining notes are on the crystal's structure and ground state.", "r²SCAN can choose the wrong magnetic order, or give one to a crystal that really has none."], "caution": "Some of these results are doubtful; see the notes after them.", "values": {"refractive_index_at_long_wavelengths": 1.91, "electronic_permittivity": 3.66, "refractive_index_at_589_nm": 1.97, "refractive_index_at_589_nm_by_polarisation": {"at 35° from a": 1.88, "at 37° from b": 1.98, "at 48° from c": 2.05}, "birefringence_at_long_wavelengths": 0.136, "birefringence_at_589_nm": 0.167, "abbe_number": null, "onset_of_direct_absorption_at_1_per_μm_eV": 1.84, "onset_above_band_gap_eV": 0.09, "onset_of_direct_absorption_at_10_per_μm_eV": 2.51, "direct_absorption_at_589_nm_per_μm": 1.5, "efficiency_of_an_ideal_solar_cell_0.5_μm_thick_by_direct_absorption_percent": 17.4}, "structure": {"cell": {"a": 8.433, "b": 5.96, "c": 8.622, "beta": 96.85}, "sites": [["Cs", "2a", 0, 0, 0], ["Li", "2c", 0, 0, 0.5], ["Os", "4i", 0.3879, 0, 0.6919], ["O", "4i", 0.2446, 0, 0.5309], ["O", "4i", 0.3353, 0, 0.8814], ["O", "8j", 0.007, 0.2494, 0.3198]], "relaxed_in": "r²SCAN", "starting_structure": "a calculated one from the Alexandria database"}, "ground_state": {"method": "r²SCAN", "program": "dft", "energy_above_hull_meV_per_atom": 26, "magnetic_order": "antiferromagnetic"}, "notes_on_the_results": {"notes": ["Every transition is moved up by 1.26 eV, which makes the least direct gap 1.76 eV, as in HSE06. That is also its band gap.", "The transition across r²SCAN's least direct gap is forbidden or nearly so: its Kane energy 2|p|²/m is under 0.01 eV. No transition at that point up to 3.0 eV higher has a mean Kane energy of 1 eV.", "Some polarisation reaches 1 per μm at 1.76 eV, and at 1.94 eV all of them do, a spread of 0.18 eV. The first polarisation lies at 34° from b and the last at 7° from a, 66° apart.", "Up to 9 eV, the mean ε₂, smoothed by 0.1 eV, has 5 peaks, of which the lowest in energy and the most prominent are 1.0 at 2.5 eV, 7.0 at 5.5 eV, 3.6 at 7.1 eV and 3.5 at 8.2 eV.", "Light of 589 nm lies above the direct gap, so the index there is the real part of a complex one, which we haven't tested and which can change fast with the wavelength. The mean index doesn't rise from 656 nm to 486, where it is 2.03 and 1.83, so it has no Abbe number.", "Sunlight (AM1.5G) offers 20.9 mA/cm² above the band gap of 1.76 eV, of which a film 500 nm thick on a mirror, with no reflection at its front, absorbs 13.1. With only the radiative loss of a perfect absorber with that gap, a film's efficiency would be 17.4%. That is as uncertain as the absorption near the edge.", "The shift exceeds the gap that it corrects, so the strength of the absorption near the edge is uncertain. Where that absorption is strong, the index is uncertain too, even at long wavelengths. In a magnet one shift for all transitions is crude, and those within an ion's own shell, which colour many such crystals, are missing. If p, d or f levels of Os form a band edge, spin–orbit coupling mixes them, which can brighten a weak or forbidden transition, though not one that parity forbids, and can shrink the spread between polarisations.", "HSE06 can hold up moments and open a false gap in a compound of a 4d or 5d metal that is really a metal, as many ruthenates and molybdates are.", "The remaining notes are on the crystal's structure and ground state.", "In r²SCAN, a gap as narrow as this crystal's is often half the real one, or less."]}, "run_times": {"this_property": ["HSE06 single point with band energies (24 atoms, 16 k-points, bands at 4 k-points, spin-polarised): 94 s on 16 vCPUs (Intel Xeon).", "r²SCAN single point with independent-particle optics (24 atoms, 120 k-points, 198 bands, k·p interpolation between the k-points, spin-polarised): 3.9 min on 16 vCPUs (Intel Xeon).", "r²SCAN single point with independent-particle optics (24 atoms, 120 k-points, 1 k-point for the optics, 49 empty bands, spin-polarised): 76 s on 16 vCPUs (Intel Xeon).", "Together these used 1.8 vCPU-hours."]}}